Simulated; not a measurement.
{"formula": "Ca2AuGa", "space_group": "P2_1/m", "property": "Mössbauer parameters", "of": {"nucleus": "197Au"}, "method": {"name": "r²SCAN", "program": "dft", "known_error": "Those of linear gold(I) were 11 to 38% too small, and those of square-planar gold(III) up to 1.9 mm/s off, most of all where the measured one is near zero."}, "notes": ["Spin–orbit coupling is left out, which can move the gradients at and beside Au. In our tests it moved some heavy elements' by next to nothing, and Bi's in Bi₂Se₃ by over half.", "Where the asymmetry is near 1, the signs and Vzz's axis say little.", "The line was fitted to shifts from −1.47 to +2.45 mm/s, so one outside that range may be further off."], "structure": {"cell": {"a": 5.877, "b": 4.35, "c": 8.54, "beta": 108.01}, "sites": [["Ca", "2e", 0.2066, 0.25, 0.4223], ["Ca", "2e", 0.7226, 0.25, 0.9339], ["Au", "2e", 0.1564, 0.25, 0.7829], ["Ga", "2e", 0.6422, 0.25, 0.2855]], "relaxed_in": "r²SCAN", "starting_structure": "a calculated one from the Alexandria database"}, "values": {"sites": {"Au": {"isomer_shift_mm_per_s": null, "quadrupole_splitting_mm_per_s": 2.4, "Vzz_1e21_V_per_m2": 19.8, "asymmetry": 0.95, "Vzz_axis": "at 88° to its shortest bond (to Ga)"}}}, "ground_state": {"method": "r²SCAN", "program": "dft", "energy_above_hull_meV_per_atom": 43, "magnetic_order": "none"}, "notes_on_the_results": {"notes": ["The parameters are for atoms at rest. Velocities are for the γ ray of 77.3 keV. The splitting has the sign of eQVzz, for the ground level's tabulated quadrupole moment Q of +547 mb (Stone, IAEA, INDC(NDS)-0833, 2021).", "At Au the isomer shift comes out as +6.01 mm/s.", "By Löwdin's projections in the DFT code, Au's d orbitals hold 9.64 electrons, and dxy + dx²−y² − (dxz + dyz)/2 − dz² is −0.05, with z along the axis of Vzz. These counts move charge from anions to cations, so they compare only between sites with like neighbours, and to about 0.03 electron. A positive imbalance makes Vzz more positive, but uneven p orbitals, which aren't counted, often outweigh it.", "The isomer shift is against a source in Pt, from the density at the nucleus by a straight line that is fitted to the measured shifts of 12 sites. It misses those by nearly a fifth of their range, so the shift isn't given as a value."]}, "run_times": {"this_property": ["r²SCAN single point with electric field gradients (8 atoms, 1,820 k-points): 38 s on 16 vCPUs (Intel Xeon).", "r²SCAN single point with electric field gradients on a coarser k-mesh as a check (8 atoms, 880 k-points): 54 s on 4 vCPUs (Intel Xeon).", "r²SCAN single point (8 atoms, 420 k-points): 12 s on 16 vCPUs (AMD EPYC).", "Together these used 17 vCPU-minutes."]}}